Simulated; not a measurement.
{"material": "amorphous B₅₉H₄₁ at 1.688 g/cm³", "family": "covalent amorphous films", "design": {"base": "B", "second": "H", "second_percent": 41, "third": null, "third_percent": 0, "fourth": null, "fourth_percent": 0, "packing": 89}, "nominal_atomic_percent": {"B": 59.0, "H": 41.0}, "method": "One cell of this glass, which learned potentials quenched from the melt and DFT then relaxed. One cell's values scatter about the glass's. Springs hindered gas molecules from forming while it was hot, and where there is Si they also hinder any O from bonding to C or H. The density is an input. So fast a quench leaves far more dangling bonds than a real film has, and the composition may really crystallise or unmix. VASP then calculated the cells in r²SCAN+rVV10 at one k-point, without spin. A cell counts as relaxed if no force is over 0.15 eV/Å. A learned potential proposes how the ions follow a strain or a field, and directions in which it slides are pinned. That can leave one cell's modulus a fifth too high. The moduli are Voigt's averages, an upper bound. Neighbours are counted within 0.4 Å of the sum of their covalent radii but not across four-membered rings, and their means are over the atoms other than hydrogen. The mean bond length averages each kind of bond's median, and leaves out bonds to hydrogen. The formation energy is from the elements' crystals and molecules, whose runs had their own cutoff and k-meshes, with no correction. The electrons' responses are plain r²SCAN's. The spectrum is of independent electrons on a finer mesh, with the empty bands raised by HSE06's shift. The index is at 633 nm, from ε∞ in a finite field, with that spectrum's dispersion. A defect's absorption can pull a cell's index below √ε∞.", "check_against_measurements": {"summary": "Against measurements on deposited films, at their measured densities, this method's mean error, and its root-mean-square error in a change, were: Young's modulus 15% high and 31% (9 cases, and 4 with no value); index 31% high and 76% (10 cases, and 7 with no value); dielectric constant κ 4% low and 23% (13 cases, and 1 with no value). Over amorphous materials of all sorts, they were 1% high and 2% for 50 bond lengths, and 1% high and 13% for 53 coordination numbers. The index did no better than predicting no change. No formation energy or thermal conductivity was compared.", "properties": {"Young's modulus": {"bar": "missed, with an error in a change of 31%, against a bar of 22% and 143% for predicting no change", "least_change_taken_as_resolved": "37%"}, "dielectric constant κ": {"bar": "missed, with an error in a change of 23%, against a bar of 15% and 40% for predicting no change", "least_change_taken_as_resolved": "27%"}, "mean bond length": {"bar": "missed, with an error in a change of 2.7% among films, against a bar of 2% and 22% for predicting no change", "least_change_taken_as_resolved": "4%"}, "mean coordination number": {"bar": "missed, with an error in a change of 13% (15% among films), against a bar of 10% and 69% for predicting no change", "least_change_taken_as_resolved": "17%"}}, "failed": {"refractive index": "an error in a change of 76%, against a bar of 3.5% and 18% for predicting no change"}}, "atoms_in_the_cell": {"B": 81, "H": 57}, "density_g_per_cm3": 1.688, "youngs_modulus_gpa": 107.415, "mean_coordination": 6.16, "mean_bond_length_angstrom": 1.763, "formation_energy_ev_per_atom": 0.046, "pressure_gpa": 9.03, "bulk_modulus_gpa": 85.168, "shear_modulus_gpa": 41.64, "failures": [], "structure_from_the_learned_potential": {"cubic_cell_side_angstrom": 9.718, "positions_angstrom": {"B": [[8.388, 4.001, 1.975], [6.948, 7.541, 1.547], [1.894, 5.738, 5.533], [6.037, 4.188, 0.301], [7.456, 1.274, 6.91], [3.017, 1.725, 3.413], [7.057, 4.472, 3.02], [1.729, 2.701, 4.089], [3.219, 4.351, 7.646], [0.486, 3.224, 8.63], [5.897, 8.959, 3.655], [1.346, 8.681, 7.231], [4.196, 4.181, 4.343], [3.175, 6.832, 6.088], [3.31, 2.713, 4.839], [5.238, 4.788, 5.63], [4.162, 0.992, 7.941], [6.399, 7.282, 4.37], [8.505, 3.226, 8.906], [8.102, 7.617, 5.375], [9.32, 1.639, 9.015], [6.25, 6.992, 0.116], [8.354, 8.733, 1.911], [2.733, 4.153, 1.911], [2.238, 9.668, 6.011], [3.217, 6.787, 4.364], [9.036, 3.598, 6.058], [4.718, 3.969, 7.074], [5.201, 5.655, 0.359], [7.08, 8.734, 4.732], [9.18, 4.179, 7.653], [7.612, 1.776, 8.582], [6.714, 5.491, 9.158], [6.866, 6.292, 2.96], [8.632, 9.265, 4.958], [4.632, 6.33, 5.211], [4.316, 5.714, 6.943], [9.318, 9.297, 3.328], [2.747, 1.396, 9.064], [2.396, 5.747, 7.164], [3.641, 2.66, 2.049], [1.129, 8.808, 8.987], [6.81, 3.534, 1.627], [0.779, 3.34, 6.9], [3.039, 8.376, 6.799], [4.299, 8.97, 7.819], [7.955, 6.52, 0.235], [5.597, 6.576, 1.73], [1.048, 0.984, 6.601], [3.036, 5.042, 3.389], [7.573, 0.068, 3.42], [3.882, 0.026, 9.296], [8.421, 6.85, 1.982], [8.387, 0.348, 7.962], [2.881, 8.334, 8.728], [7.81, 4.276, 0.312], [3.344, 2.975, 6.569], [7.743, 3.08, 7.23], [8.924, 0.697, 6.127], [6.63, 9.187, 2.028], [4.827, 3.095, 5.65], [2.762, 1.471, 6.998], [3.854, 0.161, 6.467], [8.173, 2.213, 5.679], [4.522, 2.627, 3.522], [0.188, 2.161, 5.659], [2.04, 4.25, 6.432], [2.404, 4.181, 4.723], [8.433, 5.445, 2.914], [1.561, 4.151, 3.198], [2.351, 9.542, 0.288], [0.356, 0.293, 7.968], [9.61, 7.972, 4.387], [1.276, 1.781, 8.071], [4.313, 4.152, 2.666], [1.084, 0.742, 9.452], [5.617, 4.82, 1.951], [5.13, 8.314, 2.303], [9.005, 5.414, 1.195], [1.932, 2.655, 2.38], [9.69, 7.81, 2.622]], "H": [[0.607, 2.131, 4.419], [6.851, 5.51, 7.992], [5.337, 8.423, 7.754], [0.077, 1.213, 0.481], [7.973, 9.025, 8.346], [7.486, 1.241, 3.321], [0.393, 0.44, 3.144], [4.606, 0.397, 5.601], [9.025, 5.431, 3.918], [5.551, 2.066, 3.551], [1.127, 2.117, 1.728], [4.245, 2.086, 1.226], [0.792, 5.973, 5.231], [4.077, 5.68, 0.021], [5.411, 3.633, 7.936], [3.036, 7.255, 9.184], [5.453, 3.286, 9.55], [5.658, 2.277, 5.601], [5.946, 7.903, 9.17], [3.023, 2.43, 9.535], [4.216, 8.84, 1.808], [5.611, 7.211, 5.42], [9.092, 3.079, 2.188], [5.058, 1.734, 8.051], [6.866, 3.959, 4.047], [8.621, 7.08, 9.155], [4.975, 6.333, 7.692], [9.136, 5.358, 7.746], [1.152, 3.725, 9.461], [6.432, 0.786, 6.569], [2.506, 4.735, 0.913], [2.045, 9.549, 4.857], [1.775, 6.194, 8.057], [2.989, 7.868, 3.923], [3.029, 0.55, 3.391], [7.518, 2.322, 4.717], [0.599, 4.779, 3.155], [8.105, 7.159, 6.468], [0.429, 7.972, 9.421], [4.739, 0.126, 0.365], [6.411, 4.916, 5.588], [5.144, 0.022, 4.136], [0.922, 7.831, 4.894], [6.678, 1.618, 9.285], [0.406, 5.43, 0.815], [6.803, 3.747, 7.121], [2.856, 6.279, 3.193], [6.299, 0.342, 1.307], [0.62, 7.826, 6.88], [8.657, 9.232, 0.882], [2.381, 9.326, 1.449], [8.857, 6.901, 4.574], [1.023, 7.631, 2.11], [4.623, 7.096, 2.351], [8.968, 4.466, 5.268], [3.028, 4.12, 8.783], [6.554, 2.389, 1.755]]}}, "structure_relaxed_by_dft": {"cubic_cell_side_angstrom": 9.718, "positions_angstrom": {"B": [[8.406, 4.024, 1.993], [6.836, 7.563, 1.512], [1.888, 5.818, 5.554], [6.003, 4.039, 0.391], [7.451, 1.182, 6.877], [2.921, 1.646, 3.508], [7.104, 4.495, 3.094], [1.572, 2.577, 4.193], [3.187, 4.411, 7.701], [0.466, 3.119, 8.648], [5.943, 9.043, 3.591], [1.329, 8.747, 7.112], [4.663, 4.642, 4.222], [3.193, 6.884, 6.06], [3.134, 2.414, 5.041], [5.39, 4.944, 5.748], [4.052, 1.119, 7.844], [6.335, 7.368, 4.279], [8.463, 3.095, 8.929], [8.164, 7.634, 5.261], [9.288, 1.531, 9.007], [6.135, 6.889, 0.118], [8.401, 8.802, 1.89], [2.65, 4.144, 2.065], [2.252, 9.616, 5.878], [3.174, 6.733, 4.354], [8.966, 3.597, 6.078], [4.706, 4.04, 7.008], [5.145, 5.53, 0.472], [7.106, 8.776, 4.69], [9.147, 4.13, 7.701], [7.596, 1.649, 8.572], [6.718, 5.381, 9.268], [6.874, 6.343, 2.959], [8.669, 9.281, 4.873], [4.683, 6.342, 5.089], [4.316, 5.786, 6.975], [9.407, 9.346, 3.273], [2.775, 1.437, 9.198], [2.478, 5.853, 7.208], [3.621, 2.626, 2.234], [1.251, 8.779, 8.93], [6.803, 3.465, 1.78], [0.732, 3.336, 6.934], [3.078, 8.412, 6.78], [4.347, 9.06, 7.759], [7.844, 6.657, 0.229], [5.537, 6.539, 1.768], [1.077, 0.929, 6.548], [2.989, 4.972, 3.607], [7.649, 0.089, 3.332], [3.941, 0.162, 9.24], [8.379, 6.915, 1.93], [8.457, 0.283, 7.889], [3.026, 8.384, 8.726], [7.752, 4.088, 0.383], [3.303, 3.221, 6.448], [7.71, 3.011, 7.261], [8.897, 0.697, 6.057], [6.697, 9.254, 1.967], [4.803, 3.255, 5.465], [2.755, 1.495, 6.618], [3.879, 0.218, 6.375], [8.108, 2.209, 5.685], [4.468, 2.585, 3.774], [0.134, 2.135, 5.649], [1.948, 4.359, 6.55], [2.224, 4.028, 4.939], [8.418, 5.504, 2.879], [1.505, 4.072, 3.362], [2.43, 9.518, 0.27], [0.449, 0.277, 7.959], [9.646, 7.998, 4.33], [1.426, 1.768, 7.985], [4.225, 4.103, 2.745], [1.182, 0.756, 9.401], [5.642, 4.791, 2.111], [5.254, 8.298, 2.208], [8.882, 5.446, 1.096], [1.874, 2.61, 2.48], [9.702, 7.868, 2.506]], "H": [[0.4, 2.018, 4.358], [6.787, 5.348, 8.092], [5.436, 8.598, 7.688], [0.12, 1.129, 0.448], [8.08, 8.927, 8.227], [7.605, 1.267, 3.258], [0.521, 0.458, 3.149], [4.706, 0.412, 5.568], [9.08, 5.528, 3.84], [5.459, 1.974, 3.626], [1.119, 2.096, 1.752], [4.255, 2.035, 1.44], [0.776, 6.015, 5.256], [4.028, 5.521, 0.114], [5.346, 3.639, 7.878], [3.263, 7.32, 9.188], [5.371, 3.179, 9.603], [5.638, 2.463, 5.727], [5.674, 7.711, 9.147], [3.014, 2.439, 0.027], [4.345, 8.819, 1.683], [5.659, 7.191, 5.383], [9.196, 3.187, 2.263], [4.943, 1.879, 7.887], [6.966, 4.049, 4.17], [8.445, 7.263, 9.13], [4.97, 6.414, 7.717], [9.109, 5.304, 7.879], [1.101, 3.612, 9.515], [6.443, 0.634, 6.552], [2.402, 4.752, 1.085], [2.046, 9.41, 4.742], [1.851, 6.325, 8.088], [3.001, 7.772, 3.788], [3.003, 0.479, 3.386], [7.456, 2.326, 4.714], [0.599, 4.794, 3.346], [8.163, 7.106, 6.325], [0.553, 7.939, 9.379], [4.851, 0.312, 0.249], [6.56, 5.08, 5.858], [5.209, 0.151, 4.006], [0.958, 7.788, 4.801], [6.631, 1.44, 9.219], [0.281, 5.457, 0.693], [6.762, 3.652, 7.215], [2.758, 6.165, 3.215], [6.342, 0.407, 1.258], [0.607, 7.89, 6.75], [8.65, 9.204, 0.801], [2.431, 9.235, 1.42], [8.873, 6.956, 4.36], [1.023, 7.672, 1.966], [4.543, 7.069, 2.289], [8.916, 4.462, 5.273], [3.071, 4.054, 8.81], [6.535, 2.338, 1.991]]}}, "run_times": ["melt and quenches on learned NEPs in LAMMPS, and an anneal on PET-MAD-S 1.6, 6 runs (138 to 142 atoms): 10,803 to 11,289 s each on 4 vCPUs (AMD EPYC).", "r²SCAN+rVV10 relaxation in VASP, 6 runs (138 to 142 atoms): 597 to 2,754 s each on 16 vCPUs (AMD EPYC, Intel Xeon).", "r²SCAN response to a field in VASP, with no result, 2 runs: 2,338 to 2,545 s each on 16 vCPUs (AMD EPYC).", "r²SCAN+rVV10 elastic constants in VASP, 5 runs (138 to 142 atoms): 853 to 1,270 s each on 16 vCPUs (AMD EPYC, Intel Xeon).", "HSE06 levels in VASP, 4 runs (138 to 142 atoms): 64 to 79 s each on 16 vCPUs (AMD EPYC, Intel Xeon).", "r²SCAN optical spectrum in VASP, 4 runs (138 to 142 atoms): 212 to 286 s each on 16 vCPUs (AMD EPYC, Intel Xeon).", "r²SCAN response to a field in VASP, 2 runs (138 to 142 atoms): 652 to 950 s each on 16 vCPUs (AMD EPYC).", "r²SCAN+rVV10 force constants in VASP, with no result: 423 s on 16 vCPUs (AMD EPYC).", "r²SCAN+rVV10 elastic constants in VASP, with no result: 506 s on 16 vCPUs (AMD EPYC).", "r²SCAN+rVV10 force constants in VASP (142 atoms): 1,036 s on 16 vCPUs (AMD EPYC)."]}